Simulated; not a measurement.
{"formula": "NaMg4(AsO4)3", "space_group": "I-42d", "property": "piezoelectric response", "method": {"name": "r²SCAN, from the Berry phases and stresses of strained cells, the Born charges and the vibrations at Γ, at 0 K", "program": "dft", "known_error": "In our tests of r²SCAN on three crystals like wurtzite, d₃₃ was 2 to 20% from the measured one, and a soft crystal's coefficients, or those whose electrons' and atoms' parts largely cancel, can be much further off."}, "notes": ["The coefficients are the independent ones of one domain, in Voigt's notation, with x along a and y in the plane of a and b. e is for a held strain, and d for a free crystal. Both change sign in the inverted crystal.", "The remaining notes are on the crystal's structure and ground state.", "The gap in r²SCAN is typically 20 to 30% too narrow, by our tests."], "structure": {"cell": {"a": 6.81, "c": 19.163}, "sites": [["Na", "4a", 0, 0, 0], ["Mg", "8c", 0, 0, 0.2708], ["Mg", "8d", 0.2572, 0.25, 0.125], ["As", "4b", 0, 0, 0.5], ["As", "8d", 0.845, 0.25, 0.125], ["O", "16e", 0.0077, 0.2034, 0.1906], ["O", "16e", 0.0461, 0.224, 0.3491], ["O", "16e", 0.0579, 0.2068, 0.5441]], "relaxed_in": "r²SCAN", "starting_structure": "a measured one from the Crystallography Open Database"}, "values": {"largest_longitudinal_e_C_per_m2": 0.18, "largest_longitudinal_d_pC_per_N": 1.2, "largest_shear_d_pC_per_N": 2.3, "size_of_hydrostatic_d_pC_per_N": 0.0, "largest_longitudinal_g_mV_m_per_N": 18.4, "largest_thickness_coupling_k2_percent": 0.2, "largest_shear_thickness_coupling_k2_percent": 0.6, "largest_clamped_film_e31f_C_per_m2": 0.17, "largest_harvesting_figure_GPa": 0.41, "e_C_per_m2": {"e14": -0.17, "e36": -0.13}, "d_pC_per_N": {"d14": -2.3, "d36": -1.8}, "elastic_constants_GPa": {"C11": 222, "C12": 85.4, "C13": 85.0, "C33": 158, "C44": 73.7, "C66": 69.9}}, "ground_state": {"method": "r²SCAN", "program": "dft", "energy_above_hull_meV_per_atom": 0, "magnetic_order": "none"}, "notes_on_the_results": {"notes": ["The longitudinal e is largest in size along (x, y, z) = (0.58, 0.58, 0.58), at −0.18 C/m². Of that, +0.04 comes from the electrons with the atoms held, and −0.22 from the atoms' shifts.", "A plate's most nearly longitudinal thickness vibration has a coupling k² of up to 0.2%, with the plate's normal along (x, y, z) = (0.56, 0.56, 0.61). Along it, the static permittivity with the cell held is 7.5, and the stiffness against stretching is 218 GPa. A shear thickness vibration's k² is up to 0.6%, with the normal along the lattice's [110]. Its motion is along (x, y, z) = (0.00, 0.00, 1.00), with an e of 0.17 C/m² in size and a stiffness at zero field of 73.7 GPa. The static permittivity along that normal is 7.8.", "In a film that its substrate holds in the plane, the transverse coefficient e₃₁,f, which is the charge on its faces for a stretch in the plane, is up to 0.17 C/m² in size, with the film's normal along a. With that normal, e₃₁,f is −0.17 C/m² for a stretch along (x, y, z) = (0.00, 0.71, 0.71), against +0.17 for one across that. Of the −0.17, +0.04 comes from the electrons with the atoms held, and −0.21 from the atoms' shifts. The harvesting figure e₃₁,f²/ε is up to 0.41 GPa, with the normal along a, where the film's relative permittivity is 7.8.", "In size, the largest longitudinal d is 1.2 pC/N, along (x, y, z) = (0.58, 0.58, 0.58). The largest voltage coefficient g of a plate with electrodes on its faces, which is d over the free crystal's permittivity, both along its normal, is 18.4 mV m/N, along (x, y, z) = (0.57, 0.57, 0.59). The largest shear coefficient of any cut is 2.3 pC/N in size, with the field along a, and the shear in the plane normal to the field. The crystal isn't polar, so an equal pressure on all sides gives no polarisation."]}, "run_times": {"this_property": ["r²SCAN DFPT Γ-point phonons, permittivity and Born charges with their ground state (40 atoms, 32 k-points, further k-points of its own for the field's response): 2.9 min on 16 vCPUs (Intel Xeon).", "r²SCAN single point with Berry-phase polarisation (40 atoms, 4×4×4 k-mesh): 36 s on 4 vCPUs (Intel Xeon).", "r²SCAN single point with Berry-phase polarisation, 4 runs (40 atoms, 4×4×4 k-mesh): 18 to 36 s each on 16 vCPUs (Intel Xeon), summing to 1.9 min.", "Together these used 79 vCPU-minutes."]}}